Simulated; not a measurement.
{"material": "amorphous SiO₂/largely crystalline HfO₂ with an oxide layer of 50% Tb and 50% Zr", "family": "dipole layers between amorphous silica and largely crystalline hafnia", "design": {"dopant": "Zr", "codopant": "Tb", "share": 50}, "added_cations_1e14_per_cm2": {"Tb": 3.63, "Zr": 3.63}, "method": "Learned potentials made this structure. NEP89 quenched the two films, and PET-MAD relaxed them, and then, with every mass set to 25 u, melted the middle of the stack at 5000 K, held it at 3200 K for 4.5 ps, cooled it to 1400 K in 9 ps and then to 100 K, and relaxed it. r²SCAN in our DFT code at 500 eV (PAW, Γ point, dipole correction) then relaxed it for up to 12 steps, towards 0.12 eV/Å. Atoms tagged 0 stayed where the potentials put them, and those tagged 2 moved as one body. The undoped stacks' and crystalline oxides' values were calculated beforehand in our DFT code, with the same PAW files. A threshold shift is the vacuum step of a blank, which is the same stack with a layer of HfO₂, less this stack's. The learned potential is poor for open 4f shells, so it melted Y in place of Tb, and only the DFT relaxation tells the two apart. There Tb is trivalent, with its 4f electrons held in the core, so their levels are left out of the gap.", "check_against_measurements": "This method missed its check: for six elements, differences between mean shifts were 0.32 V off, where 0.25 was allowed and predicting no change gives 0.44. That supports a large change's direction, and not its size. The other quantities are unchecked. No measured shift was compared for Tb. No measured shift was compared for Zr.", "limits": "There is no silicon channel, gate metal or fixed charge, and the layer was put at the interface by hand. The potentials have no explicit long-range electrostatics. PET-MAD's energies favour large dipoles more than r²SCAN's do, so it probably exaggerates differences between layers. The slab's free faces can set its gap. The melt's height is fixed by an assumed volume for each oxide, which the added thickness mostly repeats.", "note": "This is one small glass. Its step scatters from glass to glass by 0.6 to 1.2 V, depending on the layer, so only the mean of many is a prediction. A state's shares are as our DFT code divides it among the atoms, and another division would give other shares.", "caution": "Some of these results are doubtful; see the notes after them.", "zero_of_the_shifts": "The blank only adds HfO₂ to HfO₂, which should shift nothing, yet its vacuum step lies 0.26 ± 0.05 V from that of the stack with no layer, for an unknown cause. So the zero of these shifts is unsure by about that much, and those from the blank were mostly more negative than the measured ones.", "threshold_shift_of_all_cells_V": {"mean": -0.348, "standard_error": 0.06, "cells": 125, "mean_from_the_stack_with_no_layer": -0.085}, "r2SCAN": {"vacuum_step_hafnia_less_silica_eV": -0.888, "slab_gap_eV": 3.765, "highest_filled_state_shares": {"O": 0.94, "Si": 0.0, "Hf": 0.06, "Tb": 0.0, "Zr": 0.0}, "lowest_empty_state_shares": {"O": 0.35, "Si": 0.01, "Hf": 0.06, "Tb": 0.02, "Zr": 0.56}, "threshold_shift_V": -0.788, "largest_force_left_eV_per_angstrom": 0.172, "dopants": {"Tb": {"effective_coordination_number": 4.77, "oxygen_bond_angstrom": 2.268, "share_of_its_oxygens_on_Si": 0.44, "share_of_its_oxygens_on_Hf": 0.61}, "Zr": {"effective_coordination_number": 5.11, "oxygen_bond_angstrom": 2.084, "share_of_its_oxygens_on_Si": 0.47, "share_of_its_oxygens_on_Hf": 0.41}}, "Si_O_Si_bridges": 42, "oxygens_on_one_Si": 12, "O_O_bonds": 0}, "structure_from_the_learned_potentials": {"cell_angstrom": [10.5, 10.5, 29.0], "elements": "O O O O Si O O Si Si Si O O Si O O O O Si Si O O O O O Si Si O Si O O O O O Si Si Si O Si Si Si Si O O O O O O Si O O O O O O O O O O Si Si Si O O Si O O Si O O O Si O O O Hf O O Hf O O O Hf O O Hf O Hf Hf O O O O Hf Hf Hf O O O Hf Hf O O O O O O O Hf Hf Hf Hf O O Hf Hf O O O O Hf O O Hf Hf O Hf O Hf O O O Hf O O O O O O Hf O O O O O O O Tb O O O O O Zr Tb Zr O Tb O O O Zr Tb O Zr O O", "tags": "0100101111100111011011101001101010000000011100100110101000010000011011102121121212222122211211122112222222111111122211111211211212121212222212111111111111111111111111", "positions_angstrom": [[6.782, 2.084, 7.314], [9.457, 7.859, 10.695], [2.41, 1.189, 8.111], [6.141, 0.869, 5.074], [10.323, 6.793, 11.589], [6.708, 7.78, 6.342], [5.09, 7.39, 12.1], [10.488, 2.002, 10.79], [10.07, 4.977, 9.561], [6.439, 8.3, 11.762], [5.398, 2.063, 11.786], [4.824, 8.987, 5.195], [7.979, 6.825, 6.76], [7.341, 7.89, 12.986], [4.563, 6.113, 9.829], [0.583, 5.898, 10.451], [10.348, 5.186, 7.996], [2.442, 0.454, 9.563], [8.332, 7.235, 9.678], [9.706, 1.882, 7.716], [1.43, 1.325, 10.481], [9.664, 4.777, 16.812], [8.551, 5.6, 9.802], [5.014, 4.557, 7.511], [5.31, 0.657, 10.932], [10.426, 5.354, 6.38], [1.465, 5.712, 5.928], [7.005, 9.636, 15.984], [2.074, 9.414, 9.191], [2.702, 5.34, 8.206], [10.214, 3.461, 10.121], [10.083, 3.88, 5.824], [10.367, 2.13, 12.419], [9.359, 0.531, 8.55], [7.016, 2.098, 5.701], [4.957, 0.007, 5.802], [5.346, 5.989, 5.252], [6.513, 0.741, 8.171], [1.21, 9.049, 7.834], [5.143, 7.518, 5.862], [9.977, 2.309, 6.17], [6.944, 7.861, 10.258], [0.814, 7.584, 12.612], [9.248, 2.664, 15.455], [9.336, 6.486, 5.885], [7.905, 10.429, 8.189], [3.809, 0.388, 10.426], [2.366, 6.455, 7.079], [0.948, 1.643, 5.835], [5.983, 9.911, 11.735], [6.176, 1.08, 9.665], [7.331, 5.355, 6.95], [9.478, 5.687, 12.449], [8.602, 1.874, 5.361], [4.096, 3.584, 9.836], [1.222, 7.476, 7.624], [6.362, 3.542, 5.301], [3.753, 7.246, 6.725], [2.174, 0.802, 6.515], [4.363, 6.084, 11.457], [5.979, 4.816, 6.23], [10.334, 9.829, 8.109], [5.356, 10.391, 7.4], [4.13, 4.898, 8.827], [1.809, 9.721, 6.487], [2.92, 5.991, 12.096], [4.372, 3.342, 11.452], [3.577, 0.885, 5.694], [9.427, 0.955, 10.118], [5.154, 4.697, 11.962], [1.038, 8.925, 13.586], [8.545, 7.534, 8.08], [7.644, 5.65, 22.1], [7.813, 4.898, 14.687], [2.392, 6.769, 22.396], [2.414, 1.733, 20.234], [0.411, 2.288, 17.91], [9.394, 1.518, 22.398], [9.38, 2.11, 20.099], [7.642, 8.176, 21.908], [2.321, 4.651, 16.921], [4.142, 4.186, 23.496], [4.134, 2.929, 21.913], [5.892, 8.142, 23.859], [2.392, 1.52, 22.398], [7.686, 7.173, 18.211], [5.894, 6.768, 22.391], [4.142, 9.435, 23.494], [2.395, 5.335, 23.926], [2.648, 4.217, 19.756], [7.636, 10.006, 17.45], [0.639, 8.176, 21.91], [7.734, 8.478, 19.827], [7.882, 3.842, 16.556], [4.234, 3.919, 16.149], [5.896, 5.334, 23.92], [0.64, 2.926, 21.915], [5.886, 9.399, 19.573], [4.201, 8.161, 19.739], [5.893, 1.518, 22.396], [9.393, 2.89, 23.868], [2.39, 8.142, 23.866], [5.892, 0.082, 23.923], [2.394, 0.084, 23.924], [4.142, 0.403, 22.104], [7.642, 2.926, 21.912], [7.966, 4.64, 18.689], [6.155, 5.841, 18.618], [7.459, 2.998, 19.8], [0.814, 3.256, 16.064], [2.2, 5.828, 18.666], [6.072, 4.94, 16.821], [4.202, 6.573, 18.323], [0.642, 9.431, 23.495], [7.643, 9.43, 23.493], [9.393, 0.081, 23.924], [10.093, 9.576, 13.869], [2.519, 7.078, 20.233], [5.925, 7.005, 20.292], [9.268, 0.657, 18.215], [9.191, 6.964, 20.246], [7.643, 0.401, 22.106], [0.821, 2.977, 19.771], [4.116, 2.906, 19.809], [9.392, 8.139, 23.862], [9.536, 6.136, 18.419], [0.838, 1.474, 14.904], [7.644, 4.184, 23.493], [5.886, 1.683, 20.15], [9.392, 5.333, 23.922], [3.48, 9.443, 18.321], [0.643, 4.183, 23.499], [5.944, 2.857, 15.428], [5.892, 2.894, 23.864], [5.724, 4.238, 19.796], [0.643, 0.4, 22.105], [0.645, 5.648, 22.106], [2.391, 2.893, 23.87], [9.395, 6.767, 22.393], [4.134, 8.178, 21.91], [4.336, 2.504, 17.854], [4.142, 5.652, 22.105], [0.358, 4.89, 19.291], [0.79, 7.111, 17.838], [5.62, 0.038, 15.962], [4.29, 0.906, 13.83], [2.204, 5.96, 14.061], [6.716, 8.098, 15.73], [7.695, 2.164, 17.919], [7.762, 0.044, 14.813], [1.964, 10.105, 13.012], [2.813, 2.902, 15.169], [6.16, 1.371, 14.212], [6.307, 6.527, 14.394], [9.51, 0.971, 14.084], [1.736, 8.153, 14.888], [1.662, 8.946, 17.013], [7.93, 2.222, 13.313], [9.034, 9.928, 19.699], [0.538, 4.439, 14.37], [9.188, 4.056, 13.543], [5.35, 0.41, 18.09], [3.014, 2.982, 12.228], [2.487, 1.528, 13.544], [0.022, 10.154, 17.148], [4.22, 5.526, 14.877]]}, "structure_after_r2SCAN": {"cell_angstrom": [10.5, 10.5, 29.0], "elements": "O O O O Si O O Si Si Si O O Si O O O O Si Si O O O O O Si Si O Si O O O O O Si Si Si O Si Si Si Si O O O O O O Si O O O O O O O O O O Si Si Si O O Si O O Si O O O Si O O O Hf O O Hf O O O Hf O O Hf O Hf Hf O O O O Hf Hf Hf O O O Hf Hf O O O O O O O Hf Hf Hf Hf O O Hf Hf O O O O Hf O O Hf Hf O Hf O Hf O O O Hf O O O O O O Hf O O O O O O O Tb O O O O O Zr Tb Zr O Tb O O O Zr Tb O Zr O O", "tags": "0100101111100111011011101001101010000000011100100110101000010000011011102121121212222122211211122112222222111111122211111211211212121212222212111111111111111111111111", "positions_angstrom": [[6.782, 2.084, 7.314], [9.432, 7.927, 10.623], [2.41, 1.189, 8.111], [6.141, 0.869, 5.074], [10.296, 6.859, 11.504], [6.708, 7.78, 6.342], [5.102, 7.45, 12.055], [10.443, 2.028, 10.813], [10.024, 5.001, 9.555], [6.43, 8.388, 11.7], [5.415, 2.156, 11.747], [4.824, 8.987, 5.195], [7.979, 6.825, 6.76], [7.359, 8.032, 12.916], [4.556, 6.141, 9.795], [0.557, 5.951, 10.382], [10.348, 5.186, 7.996], [2.404, 0.478, 9.569], [8.295, 7.265, 9.66], [9.706, 1.882, 7.716], [1.392, 1.393, 10.442], [9.359, 5.514, 16.448], [8.506, 5.631, 9.789], [5.014, 4.557, 7.511], [5.274, 0.728, 10.909], [10.426, 5.354, 6.38], [1.465, 5.712, 5.928], [6.718, 9.869, 15.943], [2.066, 9.428, 9.198], [2.702, 5.34, 8.206], [10.128, 3.499, 10.168], [10.083, 3.88, 5.824], [10.389, 2.176, 12.442], [9.359, 0.531, 8.55], [7.016, 2.098, 5.701], [4.957, 0.007, 5.802], [5.346, 5.989, 5.252], [6.513, 0.741, 8.171], [1.21, 9.049, 7.834], [5.143, 7.518, 5.862], [9.977, 2.309, 6.17], [6.908, 7.916, 10.201], [0.766, 7.698, 12.506], [9.311, 2.996, 15.364], [9.336, 6.486, 5.885], [7.905, 10.429, 8.189], [3.771, 0.474, 10.426], [2.366, 6.455, 7.079], [0.948, 1.643, 5.835], [5.946, 9.98, 11.689], [6.149, 1.126, 9.646], [7.331, 5.355, 6.95], [9.456, 5.774, 12.357], [8.602, 1.874, 5.361], [4.131, 3.579, 9.788], [1.222, 7.476, 7.624], [6.362, 3.542, 5.301], [3.753, 7.246, 6.725], [2.174, 0.802, 6.515], [4.317, 6.169, 11.419], [5.979, 4.816, 6.23], [10.334, 9.829, 8.109], [5.356, 10.391, 7.4], [4.13, 4.898, 8.827], [1.809, 9.721, 6.487], [2.858, 6.141, 12.006], [4.364, 3.418, 11.405], [3.577, 0.885, 5.694], [9.404, 0.972, 10.118], [5.099, 4.78, 11.928], [0.954, 9.102, 13.365], [8.545, 7.534, 8.08], [7.425, 6.248, 21.767], [7.687, 4.973, 14.347], [2.173, 7.367, 22.064], [2.216, 2.315, 19.92], [0.27, 2.642, 17.682], [9.175, 2.115, 22.065], [9.161, 2.678, 19.797], [7.423, 8.774, 21.575], [2.158, 5.045, 16.541], [3.923, 4.783, 23.164], [3.915, 3.526, 21.58], [5.673, 8.739, 23.526], [2.173, 2.118, 22.065], [7.502, 7.711, 17.908], [5.675, 7.365, 22.058], [3.922, 10.032, 23.161], [2.176, 5.933, 23.593], [2.432, 4.782, 19.378], [7.271, 10.356, 17.423], [0.42, 8.773, 21.577], [7.505, 9.072, 19.467], [7.851, 4.306, 16.291], [4.189, 4.211, 15.846], [5.676, 5.931, 23.587], [0.421, 3.524, 21.582], [5.588, 9.951, 19.409], [3.962, 8.663, 19.411], [5.674, 2.116, 22.063], [9.174, 3.488, 23.535], [2.171, 8.74, 23.533], [5.673, 0.68, 23.59], [2.174, 0.682, 23.591], [3.923, 1.001, 21.771], [7.423, 3.523, 21.579], [7.805, 5.174, 18.435], [5.974, 6.387, 18.239], [7.241, 3.56, 19.5], [0.924, 3.418, 15.803], [2.016, 6.37, 18.252], [6.003, 5.351, 16.464], [4.009, 7.082, 17.946], [0.423, 10.029, 23.162], [7.424, 10.028, 23.16], [9.174, 0.678, 23.592], [10.014, 9.747, 13.668], [2.303, 7.564, 19.877], [5.715, 7.529, 19.926], [9.009, 1.21, 17.938], [8.974, 7.576, 19.928], [7.424, 0.999, 21.773], [0.619, 3.54, 19.476], [3.909, 3.503, 19.512], [9.173, 8.737, 23.53], [9.348, 6.723, 18.118], [0.955, 1.485, 14.907], [7.425, 4.782, 23.16], [5.66, 2.262, 19.852], [9.173, 5.931, 23.589], [3.188, 9.951, 18.002], [0.424, 4.78, 23.166], [5.736, 3.095, 15.118], [5.672, 3.491, 23.531], [5.509, 4.801, 19.41], [0.424, 0.997, 21.772], [0.426, 6.246, 21.773], [2.172, 3.49, 23.537], [9.176, 7.364, 22.06], [3.915, 8.776, 21.577], [4.123, 2.993, 17.58], [3.923, 6.25, 21.772], [0.162, 5.422, 18.897], [0.603, 7.721, 17.506], [5.389, 0.336, 15.795], [4.172, 0.961, 13.596], [2.068, 6.2, 13.992], [6.363, 8.353, 15.657], [7.501, 2.637, 17.645], [7.588, 0.163, 14.791], [1.872, 10.224, 12.708], [2.798, 3.111, 14.925], [6.037, 1.518, 14.049], [6.212, 6.706, 14.28], [9.424, 1.014, 14.319], [1.635, 8.464, 14.738], [1.317, 9.612, 16.625], [7.944, 2.234, 13.322], [8.937, 10.454, 19.391], [0.52, 4.532, 14.169], [9.171, 4.074, 13.36], [5.045, 0.903, 17.878], [2.972, 3.094, 12.1], [2.388, 1.616, 13.332], [-0.604, 10.702, 16.491], [4.121, 5.823, 14.626]]}, "notes_on_the_results": {"known_limit": "Where our DFT code holds a lanthanide's 4f shell in the core, it uses pslibrary's PAW files with an added f projector. That projector was set by agreement with VASP, so a repeat in VASP isn't wholly independent. "}, "run_times": ["melt and quench of 2 cells with the learned potential PET-MAD, 64 runs (166 atoms): 2,493 to 5,575 s each on 4 vCPUs (AMD EPYC, Intel Xeon).", "r²SCAN relaxation in our DFT code, 127 runs (166 atoms): 112 to 939 s each on 16 vCPUs (AMD EPYC, Intel Xeon).", "HSE06 single point in our DFT code, 4 runs (166 atoms): 434 to 899 s each on 16 vCPUs (AMD EPYC, Intel Xeon)."]}